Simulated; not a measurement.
{"formula": "CuInGeSe4", "space_group": "I-4", "property": "point defect", "of": {"defect": "N on Se's site"}, "method": {"name": "HSE06 supercell at one k-point, with the atoms held where r²SCAN+rVV10 left them after a search in PBEsol, and corrected for its size", "program": "VASP 6.6.1, with our DFT code for the band gap and the permittivities, and pydefect 0.10.1 for the correction", "known_error": "Only two deep acceptors' levels were checked, which were 0.06 and 0.13 eV deeper than measured."}, "notes": ["Charges from +1 to −1 were calculated, in a supercell of 56 atoms whose images lie 11.5 Å apart. There, at one mean-value k-point, away from Γ, VASP relaxed nine defect structures with PBEsol, and then, with r²SCAN+rVV10, the best at each charge that the defect held. A relaxation stops, often at its first step in the second functional, once it is predicted to gain under 4 meV more in the first or 8 meV in the second, and that gain is counted. One that runs out of steps may have up to 50 meV left. The size correction (after Kumagai and Oba) uses a static permittivity of 10.7 to 11.8 by axis.", "Only the nearest neighbours are listed, so longer bonds may be left out.", "The remaining notes are on the crystal's structure and ground state.", "r²SCAN+rVV10 puts Cu's and Ag's filled d levels too high, so such a compound's gap is typically 0.6 to 1.1 eV too narrow, and can close."], "caution": "Some of these results are doubtful; see the notes after them.", "structure": {"cell": {"a": 5.744, "c": 10.655}, "sites": [["Cu", "2a", 0, 0, 0], ["In", "2b", 0, 0, 0.5], ["Ge", "2c", 0, 0.5, 0.25], ["Se", "8g", 0.2372, 0.232, 0.137]], "relaxed_in": "r²SCAN+rVV10", "starting_structure": "a calculated one from the Materials Project"}, "values": {"host_band_gap_eV": 1.74, "stable_charges": [0, -1], "transition_levels": [{"charges": "0/-1", "above_valence_band_eV": 0.65, "below_conduction_band_eV": 1.09}]}, "ground_state": {"method": "r²SCAN+rVV10", "program": "our DFT code", "energy_above_hull_meV_per_atom": 0, "magnetic_order": "none"}, "notes_on_the_results": {"notes": ["VASP then ran HSE06 on three of the defect's structures and on the perfect cell, with the atoms held. Those are the states that were stable in r²SCAN or might become so, and the hybrid hasn't tested any other charge. The valence-band top is the perfect cell's highest level, moved by r²SCAN's step from its k-point to the true top, and the gap of 1.7 eV is HSE06's by our DFT code.", "As the Fermi level rises through the gap, the defect's charge goes from 0 to −1. (0/−1) lies 0.65 eV above the valence-band top and 1.09 eV below the conduction-band bottom. No positive state was found to be stable in the gap.", "Counting from the valence-band top, the study from r²SCAN+rVV10's energies, in the same gap, has (0/−1) at 0.69 eV.", "At a charge of −1, it has 1 Ge at 1.80 Å, 1 Cu at 1.92 Å and 1 In at 2.09 Å, where Se had 1 Ge at 2.38 Å, 1 Cu at 2.40 Å and 1 In at 2.60 Å, and lies 0.5 Å off the site. At a charge of 0, with one unpaired electron and 78% of the atoms' spin on one Cu and one N, it has 1 Ge at 1.84 Å, 1 Cu at 1.88 Å and 1 In at 2.13 Å, where Se had 1 Ge at 2.38 Å, 1 Cu at 2.40 Å and 1 In at 2.60 Å, and lies 0.6 Å off the site.", "At a charge of +1 at least one starting structure didn't settle, or rearranged the whole cell, and is left out.", "Another form of this crystal is 2 meV per atom lower, so this one may be unstable to a distortion that this supercell can't hold."]}, "run_times": {"this_property": ["Our DFT code, r²SCAN single point, 2 runs (7 atoms): 8 s (4×4×4 k-mesh) and 12 s (245 k-points) on 4 vCPUs (AMD EPYC).", "Our DFT code, r²SCAN single point with band energies, 3 runs (7 atoms): from 7 s (4×4×4 k-mesh, bands at 3 k-points) to 14 s (4×4×4 k-mesh, bands at 62 k-points) on 4 vCPUs (AMD EPYC), summing to 28 s.", "Our DFT code, HSE06 single point with band energies (7 atoms, 5×5×5 k-mesh, bands at 2 k-points): 84 s on 16 vCPUs (AMD EPYC).", "Our DFT code, r²SCAN DFPT Γ-point phonons, permittivity and Born charges with their ground state (7 atoms, 128 k-points, 9×9×9 k-mesh for the density and further k-points of its own for the field's response): 6.8 min on 4 vCPUs (Intel Xeon 6975P-C).", "pydefect, finite-size charge corrections, 15 runs: 2 to 3 s each on 4 vCPUs (AMD EPYC), summing to 32 s.", "Its runs, timed or not, include those on the perfect crystal, and the semilocal search for the defect's structures."]}}